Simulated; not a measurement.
{"formula": "SrCuBi", "space_group": "P6_3/mmc", "property": "dilute substitutional solute", "of": {"solute": "Mn"}, "method": {"name": "r²SCAN+rVV10 supercell, relaxed in a fixed cell and corrected for its strain", "program": "dft", "known_error": "In pure non-magnetic metals, plain r²SCAN missed 22 measured heats of solution by 0.13 eV on average and up to 0.5, 32 changes of volume by 0.6 Å³ and up to 3.8, with transition metals' the worst, and 18 bindings with a vacancy by 0.07 eV and up to 0.2, and all three heats at saturation were 0.3 to 0.7 eV too high; no compound was checked."}, "notes": ["One atom of Mn took the place of one of Cu or Sr or Bi in a supercell of 48 atoms that repeats every 11.9 Å, and the atoms were relaxed in the fixed cell. Each of three unlike sites was calculated.", "The values leave out spin–orbit coupling."], "caution": "Some of these results are doubtful; see the notes after them.", "structure": {"cell": {"a": 4.61, "c": 8.85}, "sites": [["Sr", "2a", 0, 0, 0], ["Cu", "2c", "1/3", "2/3", 0.25], ["Bi", "2d", "1/3", "2/3", 0.75]], "relaxed_in": "r²SCAN+rVV10", "starting_structure": "a calculated one from the Materials Project"}, "values": {"replaces": "Cu", "heat_of_solution_from_its_element_eV": 0.87, "chemical_potential_of_the_replaced_atom_for_that_heat_from_its_element_eV": 0.0, "heat_of_solution_at_saturation_eV": 1.2, "change_of_volume_Å3_per_solute_atom": 7.4, "solute_moment_μB": 3.8}, "ground_state": {"method": "r²SCAN+rVV10", "program": "dft", "energy_above_hull_meV_per_atom": 40, "magnetic_order": "none"}, "notes_on_the_results": {"notes": ["Its heat of solution on Cu is 0.87 eV, counted from antiferromagnetic δ-Mn (space group Im-3m, lower in r²SCAN+rVV10 than its usual form). By these energies the host lies above a mixture of other phases, and so can't grow in equilibrium. The conditions that those would set stand in for its growth, with a chemical potential, counted from the element at 0 K, of 0.00 eV for Cu. The heat would be 1.66 eV on Sr and 3.09 eV on Bi. At saturation the heat on Cu is 1.20 eV, with chemical potentials, counted from the elements at 0 K, of −0.33 eV for Mn and 0.00 eV for Cu, in equilibrium with elemental Cu, solid Sr₁₁Bi₁₀ from the Materials Project, solid Sr₂Bi₃ from the Materials Project and solid Sr₁₄MnBi₁₁ from the Materials Project. The higher the heat at saturation, the less dissolves. The host lies 40 meV per atom above its competing phases of other formulas, and is taken as level with them for the chemical potentials, which is a convention: setting them by the host and some of those phases could move a heat by many times that much.", "With the Mn on Cu, relaxing moves the nearest atoms: 3 Bi by 0.07 Å outwards. The Mn stays on the site, and as nearest neighbours has 3 Bi at 2.73 Å. By the cell's stress and the host's bulk modulus, each atom of Mn would swell the crystal by 7.4 Å³, or 27% of a mean atom's volume. The Mn has a moment of 3.82 μB. A real solute's may fluctuate or be screened, which this calculation can't show, and its size and heat depend on it. The cell has a net moment of 4.01 μB, along the solute's.", "On Sr the Mn would change the volume by −11.2 Å³, ends 0.81 Å off the site, has a moment of 4.40 μB, and has 3 Cu at 2.72 to 3.13 Å and 3 Bi at 2.93 to 3.09 Å.", "With the Mn on Bi, a check fails. It seems to shift the Fermi level of so small a supercell, which can make its energy far too high. That bears only on a much dearer site's figure.", "No site between the atoms was calculated. Each cell was relaxed again after the Mn had been pushed 0.3 Å off its place, so that no symmetry could hold it. That lowered the cell's energy by 0.07 eV for the lone Mn on Sr, and the results above are for that form. A lower form may still have been missed. Zero-point motion and the entropy of vibrations are left out.", "Only the neutral solute was calculated. The host's bands only touch or overlap slightly, so the real crystal may have a gap, and a charged solute may then cost less.", "The remaining notes are on the crystal's structure and ground state.", "The ground state's bands, in r²SCAN+rVV10, touch or overlap only slightly, and that functional can close a real gap.", "Spin–orbit coupling takes the ground state's density of states at the Fermi level from 0.01 to 0.10 per eV per atom."]}, "run_times": {"this_property": ["Choice of a supercell: 3 s on 16 vCPUs (AMD EPYC).", "r²SCAN+rVV10 single point (6 atoms, 1,000 k-points): 18 s on 4 vCPUs (AMD EPYC 9R45).", "r²SCAN+rVV10 single point, 2 runs (6 atoms, 1,000 k-points): 23 to 24 s each on 4 vCPUs (AMD EPYC).", "r²SCAN+rVV10 single point, 8 runs (48 atoms, spin-polarised): from 46 s (16 k-points) to 9.8 min (5×5×5 k-mesh) on 16 vCPUs, summing to 31 min.", "r²SCAN+rVV10 relaxation in a fixed cell, 13 runs (48 atoms, 16 k-points): from 31 s (3 steps) to 5.8 min (spin-polarised, 6 steps) on 16 vCPUs (AMD EPYC), summing to 22 min.", "Together these used 14 vCPU-hours.", "Its runs, timed or not, include those on the perfect crystal, but not any shared ones behind its elements' energies and its competing phases."]}}